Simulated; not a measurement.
{"formula": "ZrGeO4", "space_group": "I4_1/a", "property": "the elastic constants, and the bulk, shear and Young's moduli", "method": {"name": "small strains, starting from the crystal as relaxed in vdW-DF3-opt2", "program": "VASP 6.6.1", "run_in": "vdW-DF3-opt2", "as_run": ["VASP strained the relaxed crystal, in vdW-DF3-opt2."], "in_general": "The cell is strained slightly along each independent direction, its atoms are relaxed, and the elastic constants are read from the stresses, in the ground state's own method and magnetic order. The moduli are Hill's means for a dense polycrystal at 0 K. They say how a perfect crystal gives at first, and nothing of when it yields or breaks. Our DFT code, VASP or ABINIT gives the forces and stresses, and our own scripts fit the constants to them. Outside our DFT code they also relax the atoms, and they correct VASP's stress for its cutoff."}, "notes": ["VASP strained the relaxed crystal, in vdW-DF3-opt2."], "structure": {"origin_choice": 2, "cell": {"a": 4.887, "c": 10.598}, "sites": [["Zr", "4a", 0, 0.25, 0.125], ["Ge", "4b", 0, 0.25, 0.625], ["O", "16f", 0.1735, 0.0175, 0.2926]], "relaxed_in": "vdW-DF3-opt2", "starting_structure": "a measured one from the Crystallography Open Database"}, "values": {"bulk_modulus_in_GPa": 217, "shear_modulus_in_GPa": 92, "Young's_modulus_in_GPa": 241}, "notes_on_the_results": {"notes": ["Elastic constants in GPa (atoms relaxed under strains of about 1%, x along a and y in the plane of a and b): C₁₁ = 397, C₁₂ = 170, C₁₃ = 133, C₃₃ = 312, C₄₄ = 75.3, C₆₆ = 96.1, C₁₆ = 24.2.", "A polycrystal, by Hill's mean: bulk modulus 217 GPa, shear modulus 91.5 GPa, Young's modulus 241 GPa, Poisson's ratio 0.32."]}, "run_times": {"this_calculation": ["The learned potential PET-OMat, finite-difference Hessian to precondition DFT's relaxation, 5 runs (12 atoms): 10 to 14 s each on 4 vCPUs (AMD EPYC), summing to 57 s.", "VASP, vdW-DF3-opt2 relaxation in a fixed cell for the elastic constants, 5 runs (12 atoms, 144 k-points): from 1.7 min (2 steps) to 5.5 min (3 steps) on 16 vCPUs (AMD EPYC), summing to 18 min.", "Together these used 5.0 vCPU-hours."]}}